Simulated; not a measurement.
{"formula": "Ti2RhCu", "space_group": "P4/mmm", "property": "orbital make-up of the electronic states", "method": {"name": "r²SCAN, with Löwdin's projections of the states", "program": "our DFT code", "known_error": "In our tests on 61 crystals, our DFT code and VASP agreed within 0.05 eV on a centre and 1 point on a share nine times in ten, but another choice of orbitals often changes a share by 10 to 60% of itself, and typically moves a centre by 0.1 eV, or by 0.3 for an early metal's d and 0.7 for a metal's p."}, "notes": ["Our DFT code projects the states on free atoms' orbitals, made orthogonal by Löwdin's method, and our own script averages over energy, so counts and shares are approximate.", "A shell's centre is the mean energy of the middle 80% of its filled states, over all its element's atoms, and its marks are the means around their 10% and 90% points. Its count includes its share of the bonds, so a formally empty shell has one too.", "Energies are from the Fermi level, and states are counted down to −12 eV, or −17 for Ti 3d. A shell may have gaps between its marks, so its centre is a mean and needn't be a level. Weight in a distant band can pull a mark far out, and the centre too.", "Densities of states are of both spins, and are converged to about 5%, except beside narrow peaks and in dips. Those at the Fermi level are averaged over about 0.1 eV, so beside a steep edge they take in its tail.", "The rest of the states lies in shells that aren't named, such as most elements' outer s, or in no orbital, as between the atoms. Most metals' empty p shells aren't projected on, so their neighbours' counts and shares take in part of that weight."], "caution": "The crystal's structure or ground state is in some doubt; see the notes after the results.", "values": {"filled_shells": {"Ti 3d": {"electrons_per_atom": 2.9, "centre_eV": -2.06, "lower_mark_eV": -4.5, "upper_mark_eV": -0.2}, "Rh 4d": {"electrons_per_atom": 8.3, "centre_eV": -3.44, "lower_mark_eV": -4.8, "upper_mark_eV": -2.0}, "Cu 3d": {"electrons_per_atom": 9.6, "centre_eV": -3.44, "lower_mark_eV": -4.2, "upper_mark_eV": -2.4}}, "states_at_the_fermi_level_per_eV_per_atom": 0.64, "mean_states_per_eV_per_atom_in_ranges_from_the_fermi_level": {"−1.5 to 0 eV": 0.7, "−0.3 to 0 eV": 1.0, "0 to 0.3 eV": 0.54, "0 to 1.5 eV": 1.22}, "shares_at_the_fermi_level_percent": {"Ti 3d": 68, "Rh 4d": 7, "Cu 3d": 6, "the rest": 18}, "states_at_the_fermi_level_per_eV_per_atom_of_its_element": {"Ti 3d": 0.87, "Rh 4d": 0.19, "Cu 3d": 0.16}}, "structure": {"cell": {"a": 2.983, "c": 6.522}, "sites": [["Ti", "2g", 0, 0, 0.2536], ["Rh", "1c", 0.5, 0.5, 0], ["Cu", "1d", 0.5, 0.5, 0.5]], "relaxed_in": "r²SCAN", "starting_structure": "a calculated one from the Alexandria database"}, "ground_state": {"method": "r²SCAN", "program": "our DFT code", "energy_above_hull_meV_per_atom": 65, "magnetic_order": "antiferromagnetic"}, "notes_on_the_results": {"notes": ["Within 1.5 eV of the Fermi level the density of states, per eV and atom and averaged over about 0.1 eV, is highest (1.63) at the upper end of that range. Within 1.5 eV of the Fermi level it is lowest (0.31) at −1.20 eV.", "The remaining notes are on the crystal's structure and ground state.", "DFT often gives a metal weak moments that the real one lacks, so this one's may not be real."]}, "run_times": {"this_property": ["Our DFT code, r²SCAN single point with density of states (4 atoms, 864 k-points, 4,840-point k-mesh for the density of states, spin-polarised): 2.1 min on 4 vCPUs (Intel Xeon)."]}}